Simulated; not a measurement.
{"formula": "Li3Ce2PuS6", "space_group": "C2/m", "property": "refractive index and optical absorption", "method": {"name": "r²SCAN by independent particles, moved to HSE06's gap, without excitons, local fields, phonons or spin–orbit coupling", "program": "dft", "known_error": "We have no test on magnets, and in our tests on 54 other crystals with direct gaps over 1.2 eV, it missed the refractive index measured below the gap by 3% on average."}, "notes": ["Spin–orbit coupling, which is left out, splits a partly filled f shell, and may change the gap and this spectrum markedly.", "The onsets share the error of HSE06's gap. We have no test on such magnets, and in our tests on four magnetic dioxides of actinides HSE06 missed the measured gap by 0.3 eV on average.", "Coordinates of k are in the reciprocal axes of the conventional cell.", "The remaining notes are on the crystal's structure and ground state.", "r²SCAN leaves the 4f electron of trivalent Ce at the Fermi level, which can make an insulator a metal. A partly filled 4f shell has several states in r²SCAN, and a calculation can end in one that is up to 0.1 eV per atom above the lowest.", "A partly filled 5f shell has several states in r²SCAN, and a calculation can end in one that is up to 0.1 eV per atom above the lowest, with another gap and another ranking of the magnetic orders.", "r²SCAN puts the filled 5f levels of plutonium too high and the empty ones too low, so the real gap may be much wider than r²SCAN's.", "r²SCAN can choose the wrong magnetic order, or give one to a crystal that really has none."], "caution": "The crystal's structure or ground state is in some doubt; see the notes after the results.", "structure": {"cell": {"a": 7.042, "b": 12.265, "c": 6.611, "beta": 110.69}, "sites": [["Li", "2a", 0, 0, 0], ["Li", "4g", 0, 0.3417, 0], ["Ce", "4h", 0, 0.1673, 0.5], ["Pu", "2d", 0, 0.5, 0.5], ["S", "4i", 0.2553, 0, 0.7538], ["S", "8j", 0.2522, 0.1641, 0.2455]], "relaxed_in": "r²SCAN", "starting_structure": "a calculated one from the Alexandria database"}, "values": {"refractive_index_at_long_wavelengths": 2.22, "electronic_permittivity": 4.92, "refractive_index_at_589_nm": 2.32, "refractive_index_at_589_nm_by_polarisation": {"nearly perpendicular to the ab plane": 2.19, "at 4° from a": 2.36, "along b": 2.41}, "birefringence_at_long_wavelengths": 0.162, "birefringence_at_589_nm": 0.221, "abbe_number": null, "onset_of_direct_absorption_at_1_per_μm_eV": 2.56, "onset_above_band_gap_eV": 0.24, "onset_of_direct_absorption_at_10_per_μm_eV": 4.06, "direct_absorption_at_589_nm_per_μm": 0, "efficiency_of_an_ideal_solar_cell_0.5_μm_thick_by_direct_absorption_percent": 9.2}, "ground_state": {"method": "r²SCAN", "program": "dft", "energy_above_hull_meV_per_atom": 30, "magnetic_order": "ferromagnetic", "kind_of_order_is_decided_in_this_method": false}, "notes_on_the_results": {"notes": ["Every transition is moved up by 2.22 eV, which makes the least direct gap 2.56 eV, as in HSE06. The band gap in HSE06 is 2.32 eV, and without phonons nothing is absorbed between the two.", "The transition across r²SCAN's least direct gap, at a point near k = (0.25, 0, 0.42), is forbidden or nearly so: its Kane energy 2|p|²/m is under 0.01 eV. No transition at that point up to 3.0 eV higher has a mean Kane energy of 1 eV.", "Some polarisation reaches 1 per μm at 2.56 eV, and at 2.73 eV all of them do, a spread of 0.16 eV. The first polarisation lies along b and the last at 46° from c, 90° apart.", "Up to 10 eV, the mean ε₂, smoothed by 0.1 eV, has peaks of 0.59 at 2.6 eV, 6.8 at 6.4 eV and 9.7 at 9.1 eV.", "The mean index rises by 0.2541 from 656 to 486 nm, for an Abbe number of 5.2, which doesn't count, since the crystal absorbs at or near those wavelengths.", "The mean indices, the absorption, its onsets and the efficiency are from n and k averaged over the three principal polarisations, whose permittivities are the eigenvalues of the complex tensor. The electronic permittivity is the mean of those eigenvalues in the static limit, and so needn't be the mean index squared.", "Sunlight (AM1.5G) offers 8.7 mA/cm² above the band gap of 2.32 eV, of which a film 500 nm thick on a mirror, with no reflection at its front, absorbs 5.0 by direct transitions. With only the radiative loss of a perfect absorber with that gap, a film's efficiency would be 9.2%. That is as uncertain as the absorption near the edge.", "The shift exceeds the gap that it corrects, so the strength of the absorption near the edge is uncertain. Where that absorption is strong, the index is uncertain too, even at long wavelengths. A first run for the spectrum, which isn't listed, settled in another electronic state. It was repeated from the ground state's saved density, and its time includes finding that density again. That density is from an SCF without the optical output, with a smearing of 0.05 eV, starting moments of up to 4.71 μB (the ground state's reach 4.71) and the setting mixing: {negative_modes: turned}. The listed iterations are the optical run's alone. The same happened to the run for the transitions at the least direct gap. In a magnet one shift for all transitions is crude, and those within an ion's own shell, which colour many such crystals, are missing. With Pu, spin–orbit coupling could lower the edge by anything from almost nothing to about 1.2 eV, and no value from this spectrum is corrected for that. If p, d or f levels of Pu form a band edge, spin–orbit coupling mixes them, which can brighten a weak or forbidden transition, though not one that parity forbids, and can shrink the spread between polarisations. r²SCAN misplaces the f levels of Ce and Pu, so the transitions from or to them are unreliable.", "The remaining notes are on the crystal's structure and ground state.", "The ground state's moments on plutonium are the spins alone, without the orbital moments that spin–orbit coupling brings. The real moments on plutonium, and their order, may be quite different, or they may vanish.", "The magnetic order is undecided, since the states that were compared may fill their orbitals differently."]}, "run_times": {"this_property": ["HSE06 single point with band energies, 2 runs (12 atoms, 30 k-points, bands at 7 k-points, spin-polarised): 8.6 to 27 min each on 16 vCPUs (Intel Xeon).", "PBEsol+U single point, 2 runs (12 atoms, 12 k-points, spin-polarised): 28 s to 3.4 min each on 4 vCPUs (Intel Xeon).", "PBEsol+U search for the lowest filling of the orbitals (12 atoms, 12 k-points, spin-polarised, light settings): 2.0 min on 4 vCPUs (Intel Xeon).", "r²SCAN single point with independent-particle optics, 2 runs (12 atoms, 135 k-points, spin-polarised): 2.0 min (1 k-point for the optics, 52 empty bands) and 9.1 min (87 empty bands, k·p interpolation between the k-points) on 16 vCPUs (Intel Xeon).", "Together these used 13 vCPU-hours."]}}